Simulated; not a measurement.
{"formula": "TlCrP2Se7", "space_group": "C2", "property": "magnetic ordering temperature, exchange couplings and magnons", "method": {"name": "r²SCAN+rVV10 fit to collinear orders' energies, with a classical Monte Carlo", "program": "The DFT code and UppASD 6.0.2", "known_error": "On insulators in our tests, it came within a quarter of the measured ordering temperature for 8 of 17, and was mostly too high."}, "notes": ["The couplings are from the energies of collinear orders, with the relaxed crystal held. 10 runs were made, in cells of up to 22 atoms. The k-meshes have 18 to 24 points.", "The Curie–Weiss temperature is much rougher than an ordering temperature, and can have the wrong sign where couplings compete.", "A coupling's neighbours are the number of such pairs that an atom of its first site has, on average.", "With the same couplings, quantum spins S would have mean-field and Curie–Weiss temperatures (S + 1)/S times as large as these classical ones.", "For Cr, Mn, Fe and Ni, r²SCAN's couplings are about 1.2 to 2.2 times too strong (judging by Alaei et al., arXiv:2504.15764). Classical spins order too low, which partly hides that in the temperature.", "The values leave out spin–orbit coupling.", "The remaining notes are on the crystal's structure and ground state.", "Without a U, the gap in r²SCAN+rVV10 of a compound with moments on an open d shell can be several times too narrow.", "r²SCAN+rVV10 can choose the wrong magnetic order, or give one to a crystal that really has none."], "caution": "Some of these results are doubtful; see the notes after them.", "values": {"neel_temperature_K": 12, "mean_field_temperature_K": 22, "curie_weiss_temperature_K": -25, "model_keeps_the_order": true, "magnon_bandwidth_meV": 5.7, "fastest_magnon_speed_km_per_s": 3.1, "mean_spins_with_what_they_induce_μB": {"Cr": 3.0}, "chief_couplings": [{"pair": "Cr–Cr", "distance_Å": 6.47, "neighbours": 2, "spins": "parallel", "J_meV": 0.63}, {"pair": "Cr–Cr", "distance_Å": 6.77, "neighbours": 4, "spins": "opposed", "J_meV": -1.51}, {"pair": "Cr–Cr", "distance_Å": 9.03, "neighbours": 2, "spins": "parallel", "J_meV": -0.8}]}, "structure": {"cell": {"a": 9.03, "b": 10.08, "c": 6.469, "beta": 97.59}, "sites": [["Tl", "2a", 0, 0, 0], ["Cr", "2b", 0, 0.6034, 0.5], ["P", "4c", 0.2022, 0.2559, 0.5796], ["Se", "2b", 0, 0.1178, 0.5], ["Se", "4c", 0.1463, 0.4348, 0.7409], ["Se", "4c", 0.1573, 0.6259, 0.2065], ["Se", "4c", 0.1779, 0.7741, 0.6914]], "relaxed_in": "r²SCAN+rVV10", "starting_structure": "a calculated one from the Open Quantum Materials Database"}, "ground_state": {"method": "r²SCAN+rVV10", "program": "dft", "energy_above_hull_meV_per_atom": 11, "magnetic_order": "antiferromagnetic"}, "notes_on_the_results": {"notes": ["They are fitted to E = −Σ J e·e over pairs of unit vectors, so a positive J favours parallel spins. There are 4 couplings, out to 9.0 Å, which take in those of longer bonds. Of the couplings, 1 is too small to tell from none, and taken as none. The fit misses the energies by 0.24 meV per spin, where those energies span 7.2 meV per spin. So large a misfit could hide weak couplings that matter, so the results are rough.", "All of one atom's couplings add up to: Cr +5.71 meV. In such a sum each counts as positive where it favours this order. In the model, parallel spins lie 6.0 meV per spin above this order, with the structure held.", "Cooled in UppASD, the model ends in a spiral or canted state, under 0.01 meV per spin below this order. That gain is only 0.2% of the cooled state's energy. In that state the Cr–Cr pairs at 6.77 Å that are opposed in this order have a mean cosine of −0.94, and the Cr–Cr pairs at 9.03 Å that are parallel in this order have a mean cosine of +0.77. That is so near to this order that it counts as the same.", "The magnons are from linear spin-wave theory without anisotropy. The long waves' speed in the slowest direction couldn't be settled."]}, "run_times": {"this_property": ["r²SCAN+rVV10 single point, 10 runs (22 atoms, spin-polarised): from 16 s to 27 s (both of those: 18 k-points) on 16 vCPUs (Intel Xeon), summing to 3.7 min.", "UppASD, classical Heisenberg Monte Carlo temperature scan with the model's ground state and spin waves (2 spins and 8 couplings per cell, supercells of some thousands of spins): 26 s on 16 vCPUs (Intel Xeon).", "Together these used 66 vCPU-minutes."]}}